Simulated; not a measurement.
{"formula": "HfH2S", "space_group": "R3m", "property": "relaxed structure and formation energy", "method": {"name": "r²SCAN", "program": "dft", "known_error": "On compounds other than oxides and halides in our tests, it missed measured formation enthalpies by 0.06 eV per atom and volumes by 1.6% on average. Its competing phases and elements may have used any of our builds. Put on one zero, their energies agreed within 0.13 meV per atom in nine of ten, but about one magnetic run in fifty ended in another state."}, "notes": ["A learned potential took the relaxation's first steps, and DFT finished it. No distortion of lower symmetry was looked for, except any that an order of spins or orbitals brings, so the crystal may be unstable against one.", "The values with spin–orbit coupling rest on a further run, with no atom moved. All the others leave it out.", "The hull is built from a list of measured and predicted phases of these elements, in the same method. Most of those were relaxed by a learned potential and then loosely by DFT, which in a few left the potential's cell as it was.", "In our tests the cohesive energies of 22 transition metals missed by 0.4 eV per atom on average, and a compound carries its elements' errors in proportion.", "The formation energy leaves out zero-point energy, which matters with so much hydrogen.", "A label such as H1 counts that element's sites, in the structure's order.", "The formation energy is relative to hcp Hf, H₂ molecules and orthorhombic S₈.", "Our list of phases has no other structure of this formula, so none was compared."], "caution": "Some of these results are doubtful; see the notes after them.", "values": {"formation_energy_eV_per_atom": -0.999, "energy_above_hull_meV_per_atom": 0, "cohesive_energy_eV_per_atom": 4.5, "band_gap_eV": 0.68, "gap_is_direct": false, "least_direct_gap_eV": 0.82, "density_g_per_cm3": 8.06, "volume_Å3_per_atom": 10.95, "magnetic_order": "none", "formation_energy_with_spin_orbit_eV_per_atom": -0.996, "band_gap_with_spin_orbit_eV": 0.62, "least_direct_gap_with_spin_orbit_eV": 0.69, "dimensions_of_bonding": 3, "is_polar": true, "nearest_neighbours_Å": {"Hf–H": 2.0, "H–H": 2.03, "H–S": 2.46}, "neighbours": {"Hf": "6 H (3 at 2.00 and 3 at 2.12 Å) and 4 S (3 at 2.59 and 1 at 2.66 Å)", "H1": "3 Hf at 2.00 Å", "H2": "3 H at 2.03 Å and 3 Hf at 2.12 Å", "S": "1 H at 2.46 Å and 4 Hf (3 at 2.59 and 1 at 2.66 Å)"}, "shortest_distances_of_other_pairs_Å": {"Hf–Hf": 3.42}, "lowest_mixture_of_other_formulas": [{"formula": "HfHS", "space_group": "R-3m", "share_of_atoms": 0.75, "formation_energy_eV_per_atom": -1.199, "structure_is_from": "Alexandria"}, {"formula": "H2", "share_of_atoms": 0.25}], "energy_above_that_mixture_meV_per_atom": -100}, "structure": {"cell": {"a": 3.417, "c": 12.996}, "sites": [["Hf", "3a", 0, 0, 0], ["H", "3a", 0, 0, 0.3091], ["H", "3a", 0, 0, 0.6067], ["S", "3a", 0, 0, 0.7957]], "relaxed_in": "r²SCAN", "before_relaxation": {"source": "a calculated one from the Open Quantum Materials Database", "space_group": "R3m", "cell": {"a": 3.409, "c": 12.95}, "sites": [["Hf", "3a", 0, 0, 0], ["H", "3a", 0, 0, 0.3075], ["H", "3a", 0, 0, 0.6054], ["S", "3a", 0, 0, 0.7959]]}}, "notes_on_the_results": {"notes": ["With a gap as narrow as this crystal's, r²SCAN can put the wrong valley lowest, as it does in Ge.", "Through its 6 H and 4 S, Hf shares faces with 6 Hf, and corners with 6 Hf.", "The relaxed crystal is itself among the listed phases, one from OQMD.", "No moments survive from a start with parallel spins.", "The band gap is indirect, from the zone-boundary point k = (0, 0, 1.5) to a point near k = (0.09, 0, 0.6). The least direct gap lies at Γ. Here k is in the reciprocal axes of the conventional cell.", "At its size, the gap in r²SCAN is typically 20 to 40% too narrow, by our tests, and can be under half the real one."]}, "run_times": {"relaxation_and_ground_state": ["The learned potential PET-MAD, first guess at the structure, which DFT may not use (4 atoms): 10 s on 4 vCPUs (AMD EPYC).", "r²SCAN single point, 3 runs (4 atoms): from 5 s (320 k-points) to 6 s (1,024 k-points) on 4 vCPUs, summing to 17 s.", "r²SCAN relaxation (4 atoms, 500 k-points, 6 steps): 7 s on 4 vCPUs (AMD EPYC).", "r²SCAN single point with band energies, 4 runs (4 atoms, 675 k-points): from 5 s (bands at 11 k-points) to 9 s (bands at 265 k-points) on 4 vCPUs, summing to 26 s.", "r²SCAN+SOC single point with band energies (4 atoms, 320 k-points, bands at 11 k-points): 8 s on 4 vCPUs (Intel Xeon).", "Together these used 4.5 vCPU-minutes."]}}